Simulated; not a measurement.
{"property": "formation energy and charge levels of a defect in a 2D semiconductor or insulator", "host": "monolayer phosphorene (black phosphorus)", "formula": "P", "defect": "Zn on a site of P", "symbol": "Zn_P", "series": ["Atoms on a site of P, in monolayer phosphorene, with what is put in changing", "Monolayers with Zn on the site of an atom, with the host changing"], "method": "Plane-wave PAW DFT in our DFT code, on a free-standing monolayer that repeats only in its plane, with no symmetry and no vibrations. r²SCAN+rVV10 made 77 rough relaxations in a cell of 48 sites at one k-point, from different sites, remade bonds, random moves and net spins, and from the lowest neutral shapes among 120 relaxations in a learned potential. The search had no starts from the learned potential PET-MAD. In 3,051 other cases its starts gave a neutral form over 0.1 eV (4% of a typical gap) below the other first starts' in 1.0%, and such a form of another defect in 2.4%. That test covered only neutral states. r²SCAN+rVV10 relaxed the lowest few at each charge in the main cell of 144 sites at Γ, and HSE06, which has no dispersion here, relaxed the lowest few of those, and each charge's shape at the next. r²SCAN+rVV10 also tried HSE06's lowest. rev-vdW-DF2 relaxed only r²SCAN+rVV10's lowest, or failing that HSE06's. Each of these three functionals has its own lattice, which is held. Forces were brought under 0.025 eV/Å. The charges from −2 to +2 were tried. The screened hybrid is a single point on HSE06's structure. It is r²SCAN with a share of exact exchange that follows the sheet's calculated screening, from 7% at short range to 100% at long range. Spin–orbit coupling is only in the values that name it, which are single points with any moment along the normal. Each listed charge's lowest state in the main cell was tested by our DFT code's search for lower electronic states. A charged cell is corrected to a lone defect by our own form of the dielectric-slab correction (after Komsa and others, Phys. Rev. X 4, 031044), with r²SCAN+rVV10's static polarisabilities and the far atoms' potentials.", "lab_check_and_known_error": "This kind missed its lab check for levels, sites and ionisation energies, and passed it for the type of doping. The levels were measured by tunnelling in Mo and W dichalcogenides on substrates, while these sheets are free, and are themselves uncertain by 0.1 to 0.35 eV. With spin–orbit shifts added, HSE06's one-electron levels missed 21 measured depths by 0.30 eV on average (14% of the gap, against a mark of 10%), mostly by being shallower, and ordered 87% of clearly different pairs rightly. Its charge transition levels missed 12 by 0.29 eV (15%), the screened hybrid's by 0.27 (14%), and both ordered only 55% rightly. HSE06 had the measured type of doping in 24 of 26 cases, and the site, shape or spin in 10 of 14, some of them measured on thicker crystals, and two hosts' ionisation energies missed by 3% on average. Before doubtful measurements were set aside those were 25 of 29, 10 of 15 and, for three hosts, 6%. No formation energy was checked against a measurement. In r²SCAN+rVV10, and mostly in Mo and W dichalcogenides, a cell about twice as large moved formation energies and levels by 0.02 eV on average (under 1% of the mean energy or gap), though a shallow carrier's can move by 0.2. In that functional VASP repeated 49 formation energies to 0.02 eV on average (0.7% of their mean size), and 99 levels to under 0.01 eV (0.3% of the gap). In 59 cases from across this kind, a search with three times the starts found an HSE06 state that was over 0.1 eV lower (4% of a typical gap) at 10 of 195 charges, by up to 0.85 eV, though at none in a Mo or W dichalcogenide.", "definitions": "A defect counts as named while its guests stay near their sites and no other atom leaves its own by most of a bond. Other defects of the same atoms, such as swaps, weren't searched in full. Charge transition levels are thermodynamic, between the lowest shapes and spins found at each charge, and include the weakly screened energy of charging a sheet in vacuum. Of the band gaps, only the screened hybrid's and G₀W₀'s have that energy too, so a level just beyond another method's edge (a negative depth) can be inside a free sheet's gap. The screened hybrid's depths can be a few tenths of an eV too large, as its gap is mostly wider than G₀W₀'s and lacks spin–orbit coupling. A substrate or a dielectric would narrow the gap, and make donors and acceptors shallower. A carrier spreads over the cell if its mean weight on the outer half of the atoms is over 60% of that on all. A charge that is only such a carrier isn't counted, and a method that doesn't hold a charge has no value for its levels. A defect that is positive at mid-gap acts as a donor, and one that is negative as an acceptor, while a neutral one may still be a deep trap. There two charges are given where a level lies within 0.1 eV, and a neutral defect's spread carrier counts as given up. The screening length is 2π times the in-plane polarisability. One-electron levels are Kohn–Sham eigenvalues above that method's valence band, aligned by the far atoms with no charge correction. They're among the ten bands on either side of the last filled one, less those that spread over the cell. Without spin or spin–orbit coupling each holds two electrons. HSE06's solid reservoirs have r²SCAN+rVV10's cells, which are scaled to its own minimum unless they hold layers, chains or molecules. In a limit that is rich in one of the host's elements, the monolayer sets the other's, and no further compound is considered. A method in which the monolayer is unstable against its elements has no such limits. Heights count from the bent sheet, and nearest atoms are in Å from the defect's middle, with z along the normal. Moments are Hirshfeld's. A small v is a vacancy.", "notes": ["At the charge +2, r²SCAN+rVV10 didn't hold a further hole at the defect.", "At the charge +1, r²SCAN+rVV10's state has another shape than HSE06's, and lies over 1 eV above one whose hole is spread, so that method's values and those of the runs that start from it are left out.", "In r²SCAN+rVV10 the level to the charge -2 lies well inside the conduction band, and isn't listed.", "In the screened hybrid the charge +1 is stable over less than 0.15 eV, which is within the method's error."], "host_values": {"lattice_constants_Å": {"HSE06": [3.284, 4.583], "r²SCAN+rVV10": [3.288, 4.587], "rev-vdW-DF2": [3.309, 4.541]}, "bonds_in_HSE06_Å": {"P–P": [2.2, 2.23]}, "band_gap_eV": {"HSE06": 1.6, "screened hybrid": 2.15, "r²SCAN+rVV10": 1.03, "rev-vdW-DF2": 0.78, "r²SCAN+rVV10 with spin–orbit coupling": 1.03, "G₀W₀ from r²SCAN, on HSE06's structure": 2.18}, "valence_band_from_the_vacuum_eV": {"HSE06": -5.46, "screened hybrid": -5.76, "r²SCAN+rVV10": -5.2, "rev-vdW-DF2": -5.16, "r²SCAN+rVV10 with spin–orbit coupling": -5.2}, "static_screening_length_in_r²SCAN+rVV10_Å": 32.4}, "formation_energy_when_neutral_eV": {"from hcp Zn and black P": {"HSE06": 1.13, "r²SCAN+rVV10": 0.94, "rev-vdW-DF2": 0.85}, "with P from the monolayer itself": {"HSE06": 1.14, "r²SCAN+rVV10": 1.04, "rev-vdW-DF2": 0.96}}, "charge_with_the_Fermi_level_at_mid_gap": {"HSE06": "-1", "screened hybrid": "-1"}, "charges_stable_within_the_gap": {"HSE06": [0, -1], "screened hybrid": [1, 0, -1]}, "charge_transition_levels": [{"transition": "(+1/0)", "caution": "Some of these results are doubtful; see the notes after them.", "from_the_vacuum_eV": {"HSE06": -5.72, "screened hybrid": -5.69}, "above_the_valence_band_eV": {"HSE06": -0.26, "screened hybrid": 0.07}, "below_the_conduction_band_eV": {"HSE06": 1.86, "screened hybrid": 2.08}, "notes_on_the_results": {"caution": ["The defect overlaps its images, so this value depends on the cell's size."]}}, {"transition": "(0/-1)", "caution": "Some of these results are doubtful; see the notes after them.", "from_the_vacuum_eV": {"HSE06": -4.89, "screened hybrid": -4.85, "r²SCAN+rVV10": -4.71, "rev-vdW-DF2": -4.69, "r²SCAN+rVV10 with spin–orbit coupling": -4.72}, "above_the_valence_band_eV": {"HSE06": 0.57, "screened hybrid": 0.91, "r²SCAN+rVV10": 0.48, "rev-vdW-DF2": 0.47, "r²SCAN+rVV10 with spin–orbit coupling": 0.48}, "below_the_conduction_band_eV": {"HSE06": 1.02, "screened hybrid": 1.24, "r²SCAN+rVV10": 0.55, "rev-vdW-DF2": 0.32, "r²SCAN+rVV10 with spin–orbit coupling": 0.55}, "notes_on_the_results": {"caution": ["The defect overlaps its images, so this value depends on the cell's size. In r²SCAN+rVV10 it moves by -0.13 eV from Γ to the zone's boundary."]}}], "agreement_of_the_methods": "HSE06, r²SCAN+rVV10 and rev-vdW-DF2 agree on the sign of the formation energy from the elements, and span 0.28 eV, or 25% of the largest. HSE06 and screened hybrid agree on its charge at mid-gap. From the vacuum, the 2 functionals' (+1/0) levels span 0.03 eV, or 2% of HSE06's gap. From the vacuum, the 4 functionals' (0/-1) levels span 0.20 eV, or 13% of HSE06's gap.", "states": [{"charge": 1, "method": "HSE06", "net_spin_μB": 0, "structure": "One Zn lies 0.31 Å inwards and 0.24 Å sideways from a site of P, with 3 P at 2.28 (×2) and 2.34 Å. The sheet bends by 0.3 Å across the cell.", "Bader_charges_e": ["Zn +0.64"], "one_electron_levels_in_the_gap_eV": {"HSE06": ["0.18: empty, 97% on P"]}, "charge_correction_eV": 0.51, "nearest_atoms": ["Zn 0.00 0.00 0.73", "P -1.83 1.30 1.10", "P 1.84 1.30 1.11", "P 0.00 -1.32 -1.20", "P 1.70 2.03 -0.99", "P -1.70 2.03 -0.99", "P 3.39 -0.19 1.03", "P -3.39 -0.20 1.03"]}, {"charge": 0, "method": "HSE06", "net_spin_μB": 1, "structure": "One Zn lies 0.28 Å inwards and 0.19 Å sideways from a site of P, with 3 P at 2.29 (×2) and 2.34 Å. The sheet bends by 0.2 Å across the cell.", "largest_moments_μB": ["P 0.14", "P 0.08", "P 0.08", "P 0.07", "P 0.07"], "Bader_charges_e": ["Zn +0.64"], "one_electron_levels_in_the_gap_eV": {"HSE06": ["0.28: down, empty, 95% on P, 5% on Zn"], "r²SCAN+rVV10 with spin–orbit coupling": ["0.13: empty"]}, "nearest_atoms": ["Zn 0.00 0.00 0.73", "P 1.84 1.29 1.17", "P -1.84 1.29 1.17", "P 0.00 -1.20 -1.28", "P 1.69 2.10 -0.89", "P -1.69 2.10 -0.89", "P 3.39 -0.22 0.98", "P -3.39 -0.22 0.98"]}, {"charge": -1, "method": "HSE06", "net_spin_μB": 0, "structure": "One Zn lies 0.36 Å inwards and 0.13 Å sideways from a site of P, with 3 P at 2.32 Å. The sheet bends by 0.3 Å across the cell.", "Bader_charges_e": ["Zn +0.64"], "one_electron_levels_in_the_gap_eV": {"HSE06": ["0.17: filled, 96% on P"], "r²SCAN+rVV10 with spin–orbit coupling": ["0.16 (×2): filled"]}, "charge_correction_eV": 0.61, "nearest_atoms": ["Zn 0.00 0.00 0.52", "P 0.00 -1.15 -1.48", "P 1.82 1.32 1.10", "P -1.82 1.32 1.10", "P 1.68 2.16 -0.95", "P -1.68 2.16 -0.95", "P 3.36 -0.19 0.81", "P -3.36 -0.19 0.81"]}], "lowest_neutral_shapes_of_the_search": [{"method": "r²SCAN+rVV10, roughly, in the small cell", "above_the_lowest_eV": 0.0, "net_spin_μB": 1, "structure": "One Zn lies 0.38 Å inwards and 0.25 Å sideways from a site of P, with 3 P at 2.27 (×2) and 2.32 Å."}, {"method": "r²SCAN+rVV10, roughly, in the small cell", "above_the_lowest_eV": 0.52, "net_spin_μB": 1, "structure": "One P lies 0.94 Å outwards and 0.88 Å sideways from a site of P, with 2 P at 2.17 Å. One P lies 0.75 Å inwards and 0.72 Å sideways from a site of P, with 3 P at 2.16, 2.20 and 2.24 Å and 1 Zn at 2.34 Å. One Zn lies 0.33 Å inwards and 0.28 Å sideways from a site of P, with 3 P at 2.27, 2.32 and 2.34 Å. The sheet bends by 0.2 Å across the cell."}, {"method": "r²SCAN+rVV10, roughly, in the small cell", "above_the_lowest_eV": 0.9, "net_spin_μB": 1, "structure": "One P lies 0.48 Å outwards and 1.20 Å sideways from a site of P, with 2 P at 2.23 and 2.32 Å and 1 Zn at 2.28 Å. From it, that site's other neighbours are 1 P at 3.71 Å. One Zn lies 0.16 Å inwards and 0.95 Å sideways from a site of P, with 3 P at 2.28, 2.33 and 2.46 Å. From it, that site's other neighbours are 1 P at 3.46 Å. Those two sites are 2.20 Å apart, in one plane of atoms. The sheet bends by 0.4 Å across the cell."}], "run_times": ["r²SCAN+rVV10 single point in our DFT code (48 atoms): 12 s on 4 vCPUs (AMD EPYC).", "r²SCAN+rVV10 rough relaxations of the search, up to eight in turn, in our DFT code, 16 runs (48 atoms): 67 to 1,417 s each on 4 vCPUs (AMD EPYC 9755).", "relaxations with a learned potential, and not DFT (48 atoms): 3 s on one shared H100.", "r²SCAN+rVV10 single point in our DFT code, 5 runs (144 atoms): 32 to 162 s each on 16 vCPUs (AMD EPYC, AMD EPYC 9755).", "r²SCAN+rVV10 relaxation in our DFT code, 10 runs (144 atoms): 167 to 620 s each on 16 vCPUs (AMD EPYC 9755, Intel Xeon Platinum 8488C).", "HSE06 single point in our DFT code (144 atoms): 13 s on one H200.", "HSE06 relaxation in our DFT code, 3 runs (144 atoms): 15 to 20 s each on one H100.", "HSE06 search for a lower electronic state in our DFT code, 3 runs (144 atoms): 25 to 43 s each on one H100.", "r²SCAN+rVV10 search for a lower electronic state in our DFT code, 3 runs (144 atoms): 215 to 306 s each on 16 vCPUs (AMD EPYC 9755).", "screened hybrid single point in our DFT code (144 atoms): 35 s on one H200.", "screened hybrid single point with a search for a lower electronic state in our DFT code, 3 runs (144 atoms): 46 to 96 s each on one H100.", "rev-vdW-DF2 single point in our DFT code (144 atoms): 20 s on 16 vCPUs (AMD EPYC).", "rev-vdW-DF2 relaxation with a search for a lower electronic state in our DFT code, 3 runs (144 atoms): 168 to 349 s each on 16 vCPUs (AMD EPYC 9755).", "r²SCAN+rVV10 spin–orbit single point in our DFT code (144 atoms): 10 s on one H100.", "r²SCAN+rVV10 spin–orbit single point with a search for a lower electronic state in our DFT code, 3 runs (144 atoms): 11 to 26 s each on one H100."]}